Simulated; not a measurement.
{"material": "amorphous Pb₄₂Ge₂₅Bi₂₁Nb₁₂ oxide", "family": "optical oxide films and glasses", "design": {"base": "Pb", "second": "Ge", "second_percent": 25, "third": "Bi", "third_percent": 21, "fourth": "Nb", "fourth_percent": 12}, "nominal_atomic_percent": {"Bi": 8.28, "Ge": 9.86, "Nb": 4.73, "O": 60.55, "Pb": 16.57}, "method": "One cell of this glass, which learned potentials quenched from the melt and DFT then relaxed. One cell's values scatter about the glass's. Springs kept the hot anions from pairing. So fast a quench leaves more disorder than a real glass has, and the composition may really crystallise or unmix. VASP then calculated the cells in r²SCAN+rVV10 at one k-point, without spin. A learned potential proposes how the ions follow a strain or a field, and directions in which it slides are pinned. That can leave one cell's modulus a fifth too high. The moduli are Voigt's averages, an upper bound. Neighbours are counted within 1.32 times the cation's usual distance to its three nearest anions, and their means are over the cations. The mean bond length averages each kind of bond's median. The formation energy is from the elements' crystals and molecules, with no correction. The electrons' responses are plain r²SCAN's. The spectrum is of independent electrons on a finer mesh, with the empty bands raised by HSE06's shift. Tauc's line is fitted where α is 30,000 to 200,000 per cm, and no gap is given where it ends well below the cells' lowest transitions. The index is at 633 nm, from ε∞ in a finite field, with that spectrum's dispersion.", "check_against_measurements": {"summary": "Against measurements on dense films and bulk glasses of oxides and oxynitrides, this method's mean error, and its root-mean-square error in a change, were: density 1% low and 5% (45 cases); Young's modulus 18% low and 21% (29 cases); index 1% high and 3% (34 cases); dielectric constant κ 3% low and 37% (76 cases); Tauc gap 13% low and 23% (31 cases, and 1 with no value). Over amorphous materials of all sorts, they were 1% high and 2% for 50 bond lengths, and 1% high and 13% for 53 coordination numbers. No formation energy or thermal conductivity was compared.", "properties": {"density": {"bar": "met", "least_change_taken_as_resolved": "12%"}, "Young's modulus": {"bar": "missed, with an error in a change of 21% (23% among films), against a bar of 11% and 64% for predicting no change", "least_change_taken_as_resolved": "26%"}, "refractive index": {"bar": "missed, with an error in a change of 4.1% among films, against a bar of 3.5% and 19% for predicting no change", "least_change_taken_as_resolved": "7%"}, "dielectric constant κ": {"bar": "missed, with an error in a change of 37% (45% among films), against a bar of 15% and 90% for predicting no change", "least_change_taken_as_resolved": "57%"}, "Tauc gap": {"bar": "missed, with an error in a change of 23%, against a bar of 9% and 39% for predicting no change", "least_change_taken_as_resolved": "26%"}, "mean bond length": {"bar": "missed, with an error in a change of 2.7% among films, against a bar of 2% and 22% for predicting no change", "least_change_taken_as_resolved": "4%"}, "mean coordination number": {"bar": "missed, with an error in a change of 13% (15% among films), against a bar of 10% and 69% for predicting no change", "least_change_taken_as_resolved": "17%"}}}, "atoms_in_the_cell": {"Bi": 8, "Ge": 10, "Nb": 4, "O": 58, "Pb": 16}, "density_g_per_cm3": 7.055, "youngs_modulus_gpa": 36.023, "mean_coordination": 4.711, "mean_bond_length_angstrom": 2.181, "formation_energy_ev_per_atom": -1.682, "bulk_modulus_gpa": 37.35, "shear_modulus_gpa": 13.449, "hse06_gap_between_levels_at_gamma_ev": 3.867, "failures": ["It gave no response to a field. The electrons didn't reach self-consistency."], "structure_from_the_learned_potential": {"cubic_cell_side_angstrom": 11.868, "positions_angstrom": {"Bi": [[10.798, 3.348, 3.008], [5.656, 7.212, 5.888], [9.311, 7.439, 4.842], [6.672, 10.312, 6.201], [7.216, 4.554, 10.42], [7.009, 1.221, 9.142], [0.715, 5.985, 1.915], [9.637, 11.442, 3.344]], "Ge": [[7.466, 1.99, 0.925], [4.398, 3.57, 9.107], [9.383, 10.532, 9.419], [2.611, 0.709, 9.889], [0.35, 3.906, 6.103], [3.596, 5.06, 0.156], [0.954, 0.779, 4.997], [2.592, 5.667, 7.377], [10.373, 5.705, 10.871], [4.587, 10.186, 9.464]], "Nb": [[0.291, 8.669, 3.89], [1.045, 0.966, 1.348], [6.153, 4.21, 2.453], [7.13, 10.426, 0.405]], "O": [[6.7, 1.083, 7.06], [1.858, 0.373, 8.4], [0.099, 11.338, 1.005], [3.834, 6.819, 0.163], [2.579, 0.142, 5.141], [9.155, 2.098, 1.21], [6.915, 8.567, 0.575], [0.435, 1.039, 3.331], [10.624, 5.21, 2.033], [1.768, 1.236, 11.317], [7.43, 8.449, 5.088], [3.883, 1.956, 9.582], [11.626, 3.914, 7.758], [6.153, 8.122, 7.636], [6.144, 5.97, 1.693], [11.068, 4.094, 10.718], [8.195, 11.379, 4.847], [9.36, 6.642, 6.742], [1.844, 9.31, 4.618], [0.183, 6.841, 3.943], [7.952, 4.405, 2.88], [3.703, 8.703, 9.362], [11.113, 10.543, 9.19], [5.414, 10.798, 1.095], [1.591, 5.16, 6.024], [10.846, 8.715, 5.513], [8.826, 5.429, 11.698], [11.829, 2.426, 1.081], [1.771, 6.048, 8.884], [10.75, 4.103, 5.198], [10.425, 9.509, 3.068], [6.684, 3.487, 0.292], [1.243, 2.425, 5.684], [3.527, 4.182, 7.727], [3.534, 6.974, 6.765], [4.773, 9.119, 5.455], [7.105, 0.658, 11.723], [5.392, 11.831, 5.01], [11.376, 6.843, 11.71], [1.003, 4.083, 3.038], [11.56, 11.803, 5.809], [9.849, 6.147, 9.252], [4.584, 10.877, 7.832], [8.769, 10.262, 11.036], [6.213, 10.112, 10.122], [3.654, 11.294, 10.532], [4.468, 4.621, 10.521], [4.087, 4.092, 1.523], [2.829, 0.981, 2.114], [8.848, 9.15, 8.441], [8.384, 2.853, 9.923], [6.338, 2.066, 2.301], [8.875, 0.217, 8.787], [1.887, 4.982, 11.707], [0.785, 8.591, 2.039], [5.297, 4.199, 4.027], [8.219, 10.831, 1.855], [6.068, 3.41, 8.722]], "Pb": [[3.797, 10.723, 3.698], [4.128, 1.016, 6.727], [10.278, 1.949, 11.119], [4.567, 0.975, 0.57], [7.21, 8.014, 9.527], [10.816, 7.991, 7.912], [11.446, 0.611, 7.983], [8.569, 6.378, 1.81], [2.968, 3.128, 3.518], [10.954, 9.289, 0.691], [9.441, 4.532, 7.526], [1.17, 3.856, 9.79], [2.865, 9.228, 6.88], [5.097, 7.917, 1.691], [7.119, 1.538, 4.933], [2.124, 7.638, 10.598]]}}, "structure_relaxed_by_dft": {"cubic_cell_side_angstrom": 11.818, "positions_angstrom": {"Bi": [[10.71, 3.34, 2.984], [5.616, 7.223, 5.822], [9.26, 7.382, 4.817], [6.646, 10.322, 6.185], [7.196, 4.553, 10.366], [6.97, 1.207, 9.125], [0.746, 5.936, 1.877], [9.633, 11.395, 3.313]], "Ge": [[7.44, 1.995, 0.946], [4.387, 3.556, 9.055], [9.373, 10.478, 9.371], [2.599, 0.695, 9.833], [0.323, 3.915, 6.071], [3.575, 5.009, 0.168], [0.948, 0.756, 4.992], [2.564, 5.683, 7.364], [10.321, 5.627, 10.821], [4.601, 10.154, 9.422]], "Nb": [[0.305, 8.598, 3.873], [1.027, 0.963, 1.35], [6.138, 4.21, 2.477], [7.097, 10.381, 0.388]], "O": [[6.683, 1.033, 7.024], [1.857, 0.37, 8.329], [0.069, 11.285, 0.988], [3.756, 6.777, 0.184], [2.581, 0.133, 5.14], [9.13, 2.076, 1.258], [6.858, 8.515, 0.535], [0.431, 1.001, 3.322], [10.586, 5.202, 1.989], [1.75, 1.22, 11.267], [7.384, 8.434, 5.013], [3.884, 1.939, 9.541], [11.539, 3.921, 7.729], [6.129, 8.159, 7.575], [6.145, 5.961, 1.674], [11.025, 4.021, 10.67], [8.185, 11.376, 4.822], [9.235, 6.595, 6.745], [1.845, 9.271, 4.615], [0.223, 6.77, 3.937], [7.949, 4.427, 2.89], [3.755, 8.643, 9.362], [11.111, 10.507, 9.157], [5.389, 10.777, 1.088], [1.572, 5.161, 6.004], [10.809, 8.633, 5.532], [8.795, 5.332, 11.688], [11.762, 2.416, 1.092], [1.748, 6.034, 8.888], [10.668, 4.123, 5.165], [10.376, 9.421, 3.091], [6.647, 3.471, 0.292], [1.208, 2.411, 5.68], [3.504, 4.189, 7.688], [3.489, 7.0, 6.735], [4.73, 9.142, 5.4], [7.104, 0.663, 11.677], [5.386, 0.012, 4.951], [11.348, 6.787, 11.611], [1.002, 4.037, 3.045], [11.49, 11.727, 5.792], [9.686, 6.046, 9.229], [4.594, 10.867, 7.796], [8.758, 10.204, 10.989], [6.24, 10.132, 10.071], [3.642, 11.24, 10.497], [4.461, 4.601, 10.479], [4.109, 4.085, 1.558], [2.818, 1.028, 2.11], [8.833, 9.106, 8.38], [8.365, 2.836, 9.869], [6.306, 2.068, 2.326], [8.852, 0.219, 8.743], [1.866, 4.817, 11.721], [0.804, 8.532, 2.025], [5.304, 4.245, 4.063], [8.207, 10.746, 1.834], [6.055, 3.393, 8.641]], "Pb": [[3.816, 10.69, 3.653], [4.145, 1.07, 6.684], [10.222, 1.879, 11.077], [4.543, 1.023, 0.568], [7.189, 7.968, 9.465], [10.764, 7.892, 7.875], [11.39, 0.632, 7.946], [8.526, 6.403, 1.771], [2.967, 3.105, 3.558], [10.881, 9.24, 0.692], [9.331, 4.456, 7.466], [1.171, 3.807, 9.74], [2.808, 9.263, 6.821], [5.055, 7.886, 1.691], [7.133, 1.583, 4.915], [2.108, 7.681, 10.549]]}}, "run_times": ["melt and quench on the learned potential PET-MAD-S 1.6 (with VASP's single points, to correct its pressure), 6 runs (96 to 104 atoms): 4,511 to 7,278 s each on 4 vCPUs (Intel Xeon).", "r²SCAN+rVV10 relaxation in VASP, 6 runs (96 to 104 atoms): 1,008 to 5,805 s each on 16 vCPUs (AMD EPYC, Intel Xeon).", "r²SCAN response to a field in VASP, with no result, 2 runs: 10,348 to 12,627 s each on 16 vCPUs (AMD EPYC).", "r²SCAN+rVV10 elastic constants in VASP, 6 runs (96 to 104 atoms): 1,622 to 3,534 s each on 16 vCPUs (AMD EPYC, Intel Xeon).", "HSE06 levels in VASP, 4 runs (96 to 104 atoms): 281 to 514 s each on 16 vCPUs (AMD EPYC, Intel Xeon).", "r²SCAN optical spectrum in VASP, 4 runs (96 to 104 atoms): 987 to 1,799 s each on 16 vCPUs (AMD EPYC).", "r²SCAN response to a field in VASP, 2 runs (99 to 104 atoms): 7,130 to 10,035 s each on 16 vCPUs (AMD EPYC).", "a step, with no result, 2 runs: 4,957 to 18,233 s each on 16 vCPUs (AMD EPYC, Intel Xeon).", "r²SCAN+rVV10 force constants in VASP (104 atoms): 1,416 s on 16 vCPUs (Intel Xeon)."]}